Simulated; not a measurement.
{"formula": "Na3YBr6", "space_group": "P2_1/c", "property": "relaxed structure and formation energy", "method": {"name": "r²SCAN+rVV10", "program": "dft", "known_error": "On compounds with a large volume per atom in our tests, it missed measured formation enthalpies by 0.06 eV per atom and volumes by 1.7% on average. Its competing phases and elements may have used any of our builds. Put on one zero, their energies agreed within 0.13 meV per atom in nine of ten, but about one magnetic run in fifty ended in another state."}, "notes": ["A learned potential took the relaxation's first steps, and DFT finished it. No distortion of lower symmetry was looked for, except any that an order of spins or orbitals brings, so the crystal may be unstable against one.", "The hull is built from a list of measured and predicted phases of these elements, in the same method. Most of those were relaxed by a learned potential and then loosely by DFT, which in a few left the potential's cell as it was.", "In our tests the cohesive energies of 22 transition metals missed by 0.4 eV per atom on average, and a compound carries its elements' errors in proportion.", "A label such as Na1 counts that element's sites, in the structure's order.", "The formation energy is relative to bcc Na, hcp Y (ferromagnetic in r²SCAN+rVV10, unlike the real metal; the moments lower that metal by about 40 meV per Y atom) and solid Br₂.", "The gap of a halide in r²SCAN+rVV10 is typically 25 to 35% too narrow, by our tests."], "values": {"formation_energy_eV_per_atom": -1.925, "energy_above_hull_meV_per_atom": 7, "cohesive_energy_eV_per_atom": 3.59, "band_gap_eV": 4.78, "gap_is_direct": false, "least_direct_gap_eV": 4.79, "density_g_per_cm3": 3.7, "volume_Å3_per_atom": 28.64, "magnetic_order": "none", "dimensions_of_bonding": 3, "is_polar": false, "nearest_neighbours_Å": {"Y–Br": 2.77, "Na–Br": 2.85}, "neighbours": {"Na1": "6 Br (2 at 2.85, 2 at 2.87 and 2 at 2.98 Å) [NaBr₆ octahedron]", "Na2": "7 Br (6 at 2.97 to 3.27 and 1 at 3.70 Å) [1 more Br at 3.91 Å]", "Y": "6 Br (2 at 2.77, 2 at 2.79 and 2 at 2.80 Å) [YBr₆ octahedron]", "Br1": "1 Y at 2.77 Å and 4 Na (3 at 2.85 to 3.27 and 1 at 3.70 Å)", "Br2": "1 Y at 2.79 Å and 3 Na (1 at 2.87, 1 at 3.02 and 1 at 3.21 Å)", "Br3": "1 Y at 2.80 Å and 3 Na (1 at 2.97, 1 at 2.98 and 1 at 2.99 Å)"}, "lowest_mixture_of_other_formulas": [{"formula": "NaBr", "space_group": "Fm-3m", "share_of_atoms": 0.6, "formation_energy_eV_per_atom": -1.8, "structure_is_from": "the Materials Project"}, {"formula": "YBr3", "space_group": "C2/m", "share_of_atoms": 0.4, "formation_energy_eV_per_atom": -2.13, "structure_is_from": "the Materials Project"}], "energy_above_that_mixture_meV_per_atom": 7}, "structure": {"cell": {"a": 7.046, "b": 7.655, "c": 12.649, "beta": 122.91}, "sites": [["Na", "2a", 0, 0, 0], ["Na", "4e", 0.204, 0.0972, 0.7435], ["Y", "2d", 0.5, 0, 0.5], ["Br", "4e", 0.1058, 0.1786, 0.4288], ["Br", "4e", 0.2575, 0.688, 0.423], ["Br", "4e", 0.4077, 0.0574, 0.2574]], "relaxed_in": "r²SCAN+rVV10", "before_relaxation": {"source": "a calculated one from the Materials Project", "space_group": "P2_1/c", "cell": {"a": 7.172, "b": 7.668, "c": 12.842, "beta": 123.16}, "sites": [["Na", "2a", 0, 0, 0], ["Na", "4e", 0.2065, 0.0857, 0.7363], ["Y", "2d", 0.5, 0, 0.5], ["Br", "4e", 0.1155, 0.1806, 0.4346], ["Br", "4e", 0.2499, 0.6924, 0.419], ["Br", "4e", 0.4035, 0.0629, 0.2594]]}}, "notes_on_the_results": {"notes": ["Through its 6 Br, Na1 shares faces with 2 Na, edges with 2 Na, and corners with 4 Na (Na–Br–Na 106 to 129°) and 6 Y. Through its 7 Br, Na2 shares a face with 1 Na, edges with 4 Na and 3 Y, and corners with 6 Na and 1 Y. Through its 6 Br, Y shares edges with 6 Na, and corners with 8 Na.", "Another structure of this formula, one built by analogy with a form of Na₃GdI₆, in space group C2, lies 5 meV per atom below the crystal, which counts as a tie, and its volume is about 5% larger.", "No moments survive from a start with parallel spins.", "The band gap is indirect, from Γ to the zone-boundary point k = (0.5, 0, 0). The least direct gap lies at Γ. Here k is in the reciprocal axes of the conventional cell."]}, "run_times": {"relaxation_and_ground_state": ["r²SCAN+rVV10 single point, 2 runs (20 atoms): 11 s (72 k-points) and 12 s (24 k-points, spin-polarised) on 16 vCPUs (AMD EPYC).", "r²SCAN+rVV10 relaxation (20 atoms, 24 k-points, 5 steps): 11 s on 16 vCPUs (AMD EPYC).", "r²SCAN+rVV10 single point with band energies, 2 runs (20 atoms, 24 k-points): 10 s (bands at 54 k-points) and 10 s (bands at 20 k-points) on 16 vCPUs (AMD EPYC).", "Together these used 14 vCPU-minutes."]}}